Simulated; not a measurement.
{"formula": "Li2PbGeS4", "space_group": "I-42m", "property": "relaxed structure and ground state", "method": {"name": "BLYP", "program": "dft", "in_general": "The crystal is relaxed with density functional theory in a plane-wave PAW code, using BLYP, a GGA functional, with spin. DFT starts from a learned potential's guess (PET-MAD or PET-OMat) where that lies near the starting structure, and from the starting structure too where the guess goes far. A few collinear magnetic orders are tried wherever a moment survives, and the relaxation keeps the starting symmetry unless such an order lowers it. All this is at 0 K, for perfectly ordered crystals, without zero-point energy, spin–orbit coupling, a Hubbard U or long-range dispersion forces.", "caveats": ["Spin–orbit coupling, which is left out, may narrow this gap. In our tests on 186 insulators with lead, pooled over methods from PBE and r²SCAN to hybrids and G₀W₀, it took 0.3 eV off the gap in the median, and up to 1.4."]}, "values": {"volume_Å3_per_atom": 23.17, "density_g_per_cm3": 3.78, "formation_energy_eV_per_atom": -0.883, "band_gap_eV": 1.9, "least_direct_gap_eV": 2.17, "magnetic_order": "none"}, "structure": {"cell": {"a": 6.472, "c": 8.85}, "sites": [["Li", "4d", 0, 0.5, 0.25], ["Pb", "2a", 0, 0, 0], ["Ge", "2b", 0, 0, 0.5], ["S", "8i", 0.2012, 0.2012, 0.3499]], "relaxed_in": "BLYP", "starting_structure": "a measured one from the Crystallography Open Database", "before_relaxation": {"space_group": "I-42m", "cell": {"a": 6.522, "c": 7.76}, "sites": [["Li", "4d", 0, 0.5, 0.25], ["Pb", "2a", 0, 0, 0], ["Ge", "2b", 0, 0, 0.5], ["S", "8i", 0.197, 0.197, 0.3376]]}}, "measured": ["Measured at an unlisted temperature: a = 6.522 Å and c = 7.760 Å (Aitken et al., Chemistry of Materials, 2001; COD 4002652). The relaxed volume is 12.3% larger. In the measured cell, the relaxed fractional coordinates put every atom within 0.11 Å of its measured place. One Pb atom's nearest neighbours in the measured crystal include S at 3.19 Å, and in the relaxed one those two lie 3.60 Å apart."], "notes_on_the_results": {"notes": ["Relaxed Li₂PbGeS₄: space group I-42m, 8 atoms in the primitive cell, 23.17 Å³ per atom, 3.78 g/cm³", "Neighbours: Li has 4 S at 2.49 Å [LiS₄, with angles of 97 and 138°]. Pb has 8 S (4 at 3.04 and 4 at 3.60 Å). Ge has 4 S at 2.27 Å [GeS₄ tetrahedron]. S has 1 Ge at 2.27 Å, 2 Li at 2.49 Å and 2 Pb at 3.04 and 3.60 Å. The shortest Li–Pb distance is 3.92 Å and Li–Ge 3.92 Å.", "Formation energy: −0.883 eV per atom, from bcc Li (space group Im-3m), fcc Pb (space group Fm-3m), Ge (space group Fd-3m) and orthorhombic S₈ (space group Fddd).", "Magnetism: no moments survive from a start with parallel spins.", "Band gap (BLYP): 1.90 eV, indirect, from the zone-boundary point k = (0.5, 0, 0.5) to a point near k = (0.36, 0.31, 0.45). The least direct gap is 2.17 eV, at a point near k = (0.66, 0, 0.2). Spin–orbit coupling, which is left out, may narrow this gap. In our tests on 186 insulators with lead, pooled over methods from PBE and r²SCAN to hybrids and G₀W₀, it took 0.3 eV off the gap in the median, and up to 1.4. Here k is in the reciprocal axes of the conventional cell."]}, "run_times": {"this_calculation": ["The learned potential PET-MAD, first guess at the structure, which DFT may not use (8 atoms): 10 s on 4 vCPUs (Intel Xeon).", "BLYP single point (8 atoms, 75 k-points, spin-polarised): 9 s on 4 vCPUs (Intel Xeon).", "BLYP relaxation, 3 runs (8 atoms): from 4 s (75 k-points, 2 steps) to 43 s (75 k-points, 13 steps) on 4 vCPUs, summing to 80 s.", "BLYP single point with band energies, 3 runs (8 atoms, 75 k-points): from 10 s (bands at 30 k-points) to 14 s (bands at 61 k-points) on 4 vCPUs (Intel Xeon), summing to 35 s.", "Together these used 8.9 vCPU-minutes."]}}